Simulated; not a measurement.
{"formula": "La2CuIn2", "space_group": "C2/m", "property": "relaxed structure and formation energy", "method": {"name": "r²SCAN", "program": "dft", "known_error": "On alloys and other crystals with few anions or none in our tests, it missed measured formation enthalpies by 0.05 eV per atom and volumes by 1.5% on average. Its competing phases and elements may have used any of our builds. Put on one zero, their energies agreed within 0.13 meV per atom in nine of ten, but about one magnetic run in fifty ended in another state."}, "notes": ["A learned potential took the relaxation's first steps, and DFT finished it. No distortion of lower symmetry was looked for, except any that an order of spins or orbitals brings, so the crystal may be unstable against one.", "The hull is built from a list of measured and predicted phases of these elements, in the same method. Most of those were relaxed by a learned potential and then loosely by DFT, which in a few left the potential's cell as it was.", "In our tests the cohesive energies of 22 transition metals missed by 0.4 eV per atom on average, and a compound carries its elements' errors in proportion.", "The states at the Fermi level are averaged over about 0.1 eV.", "A label such as La1 counts that element's sites, in the structure's order.", "The formation energy is relative to double hcp La, fcc Cu and tetragonal In.", "Our list of phases has no other structure of this formula, so none was compared."], "structure": {"cell": {"a": 11.27, "b": 4.77, "c": 11.672, "beta": 118.19}, "sites": [["La", "4i", 0.02, 0, 0.3371], ["La", "4i", 0.1865, 0, 0.1108], ["Cu", "4i", 0.2746, 0, 0.6528], ["In", "4i", 0.3498, 0, 0.4373], ["In", "4i", 0.4844, 0, 0.121]], "relaxed_in": "r²SCAN", "before_relaxation": {"source": "a calculated one from the Alexandria database", "space_group": "C2/m", "cell": {"a": 11.267, "b": 4.802, "c": 11.683, "beta": 118.3}, "sites": [["La", "4i", 0.0151, 0, 0.3355], ["La", "4i", 0.1841, 0, 0.1099], ["Cu", "4i", 0.276, 0, 0.6516], ["In", "4i", 0.3488, 0, 0.4373], ["In", "4i", 0.4818, 0, 0.1212]]}}, "values": {"formation_energy_eV_per_atom": -0.494, "energy_above_hull_meV_per_atom": 47, "cohesive_energy_eV_per_atom": 3.8, "band_gap_eV": 0.0, "states_at_fermi_level_per_eV_per_atom": 0.87, "unenhanced_sommerfeld_coefficient_mJ_per_K2_per_mol_of_atoms": 2.05, "density_g_per_cm3": 6.86, "volume_Å3_per_atom": 27.65, "magnetic_order": "none", "dimensions_of_bonding": 3, "is_polar": false, "nearest_neighbours_Å": {"Cu–In": 2.71, "La–Cu": 3.29, "La–In": 3.3}, "neighbours": {"La1": "4 Cu (2 at 3.29, 1 at 3.38 and 1 at 3.44 Å), 7 In at 3.33 to 3.59 Å and 4 La (1 at 3.90, 1 at 4.03 and 2 at 4.17 Å)", "La2": "6 In at 3.30 to 3.43 Å, 2 Cu at 3.51 Å and 6 La at 3.75 to 4.23 Å", "Cu": "4 In (2 at 2.71, 1 at 2.75 and 1 at 3.01 Å) and 6 La at 3.29 to 3.51 Å", "In1": "3 Cu (2 at 2.71 and 1 at 3.01 Å), 1 In at 2.99 Å and 6 La at 3.33 to 3.59 Å", "In2": "1 Cu at 2.75 Å, 1 In at 3.01 Å and 7 La at 3.30 to 3.43 Å"}, "lowest_mixture_of_other_formulas": [{"formula": "LaIn", "space_group": "I4/mmm", "share_of_atoms": 0.72, "formation_energy_eV_per_atom": -0.66, "structure_is_from": "our own calculations"}, {"formula": "LaCu5In", "space_group": "Pnnm", "share_of_atoms": 0.28, "formation_energy_eV_per_atom": -0.233, "structure_is_from": "the Materials Project"}], "energy_above_that_mixture_meV_per_atom": 47}, "notes_on_the_results": {"notes": ["No lower state came from starting with parallel or opposed spins."]}, "run_times": {"relaxation_and_ground_state": ["The learned potential PET-MAD, first guess at the structure, which DFT may not use (10 atoms): 13 s on 4 vCPUs (Intel Xeon).", "r²SCAN single point, 3 runs (10 atoms): from 14 s (128 k-points, light settings) to 29 s (40 k-points, spin-polarised) on 4 vCPUs (AMD EPYC), summing to 60 s.", "r²SCAN single point, 9 runs: from 7 s (10 atoms, 128 k-points, spin-polarised, light settings) to 35 s (20 atoms, 81 k-points, spin-polarised, light settings) on 16 vCPUs (AMD EPYC), summing to 2.5 min.", "r²SCAN relaxation (10 atoms, 192 k-points, 5 steps): 21 s on 16 vCPUs (AMD EPYC).", "r²SCAN single point with band energies (10 atoms, 192 k-points, bands at 278 k-points): 21 s on 16 vCPUs (AMD EPYC).", "Together these used 56 vCPU-minutes."]}}